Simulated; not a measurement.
{"material": "R-3m Pt₂Te₃(0001) on P6₃/mcm Ti₅Si₃(10-10)", "family": "joints between two conductors", "design": {"substrate": "Ti5Si3", "film": "Pt2Te3", "fit": 1}, "method": "One abrupt interface between two stoichiometric slabs in vacuum, at 0 K, with the film strained to the substrate. Indices are on the axes of each space group's standard setting. Each crystal was relaxed beforehand in r²SCAN+rVV10 in VASP. The learned potential PET-MAD ranked its faces and endings, and with D3 chose the arrangement, and but for magnetic metals and some other magnets set the film's thinning and inner displacements and each slab's far face, which DFT holds as they are. r²SCAN+rVV10 in our DFT code (PAW, 480 eV, dipole correction) relaxed up to 6 Å on each side of the interface, and the same atoms of each slab alone, for up to three pairs of endings. The values are those of the pair with the highest work of separation less the cost of its two cuts, which is the potential's less what the bare slabs gain in DFT.", "check_against_measurements": {"summary": "The works were compared with published values for 30 pairs. The 6 pairs of solid elements, whose values rest on estimated surface energies, were 0.27 J/m² off (root mean square), but the 24 of a metal on a carbide, nitride or boride, mostly measured as liquid drops and then raised by 28% (the median by which the solid metals' calculated surface energies exceed their liquids' measured surface tensions), were 1.3 J/m² too high on average, and their differences hardly beat predicting none (1.15 against 1.26 J/m²). The work functions of 41 faces, nearly all of elements, were 0.31 eV off, and 0.11 eV too low on average. Works between other compounds, and the distance, are unchecked. About a fifth of the library was added after this comparison: most of its magnets, ordered alloys and semimetals, every crystal of over 24 atoms, and those with Pr, Nd or a noble gas.", "properties": {"work of separation": {"bar": "missed, with an error in a change of 1.18 J/m², against a bar of 0.45 and 1.44 for predicting no change", "least_change_taken_as_resolved": "1.45 J/m²"}, "contact potential": {"bar": "missed, with an error in a change of 0.41 eV, against a bar of 0.30 and 0.82 for predicting no change", "least_change_taken_as_resolved": "0.45 eV"}}}, "warnings": ["Nothing tests how far the two crystals would react in time, or whether this interface could be grown. Other faces, endings or oxygen contents can give very different values."], "substrate": {"formula": "Ti5Si3", "space_group": "P6_3/mcm", "lattice_lengths_A": [7.44, 7.44, 5.104], "face": "(10-10)", "cells_in_the_ending": 1, "outer_planes_before_relaxing": "Ti₂, Ti₂ at 0.5 Å, Si₂ at 0.9 Å, Si₂ at 2.3 Å", "on_the_relaxed_bare_face": "each element's outermost atom lies at a depth of 0.0 Å for Ti and 0.5 Å for Si", "bare_work_function_eV": 3.64}, "film": {"formula": "Pt2Te3", "space_group": "R-3m", "lattice_lengths_A": [4.014, 4.014, 51.778], "face": "(0001)", "cells_in_the_ending": 1, "outer_planes_before_relaxing": "Te, Pt at 1.4 Å, Te at 2.7 Å", "on_the_relaxed_bare_face": "each element's outermost atom lies at a depth of 0.0 Å for Te and 1.4 Å for Pt", "note": "The lattice lengths are the unstrained crystal's, and the bare levels the strained film's.", "bare_work_function_eV": 4.65}, "fit": "11 cells of Pt₂Te₃(0001) on 4 of Ti₅Si₃(10-10), with [41-50] along [0001], in 151.9 Å² and 238 atoms; the film is strained by +3.8% and −4.7% in the plane and +1.4% along its normal", "values": {"work_of_separation_J_per_m2": 1.99, "shortest_distance_across_A": 2.61, "contact_potential_eV": 1.02}, "standard_errors": {}, "definitions": {"work_of_separation_J_per_m2": "The energy to part the interface into two relaxed slabs, with the film still strained.", "shortest_distance_across_A": "The shortest distance between an atom of the substrate and one of the film.", "contact_potential_eV": "The film's work function less the substrate's, on the bare faces that join."}, "search": ["the learned potential PET-MAD, with D3's dispersion, relaxed 30 placings of 3 pairs of endings, and has a work of separation of 2.18 J/m² for this one", "Ti₅Si₃ ends, before relaxing and in one cell of its face, in Ti₂, Ti₂ at 0.5 Å, Si₂ at 0.9 Å, Si₂ at 2.3 Å", "Pt₂Te₃ ends, before relaxing and in one cell of its face, in Te, Pt at 1.4 Å, Te at 2.7 Å"], "other_endings": ["in the same DFT with Ti₅Si₃ ending in Ti₂Si₂, Ti₂ at 1.6 Å, Ti₂ at 2.1 Å, Si₂ at 2.5 Å, which ranks 0.78 J/m² behind: contact potential +0.69 eV and work of separation 1.21 J/m², with a bare work function of 3.96 eV for Ti₅Si₃ and Te–Ti nearest across (its joined cell's furthest atom, of Te, moved 1.58 Å; less sure, for a rearranged joined cell and the start of a reaction or of mixing)", "in the same DFT with Ti₅Si₃ ending in Si₂, Ti₂ at 0.4 Å, Ti₂ at 0.9 Å, Ti₂Si₂ at 2.5 Å, which ranks 0.92 J/m² behind: contact potential −0.01 eV and work of separation 1.05 J/m², with a bare work function of 4.67 eV for Ti₅Si₃ and Te–Si nearest across (its joined cell's furthest atom, of Te, moved 0.63 Å)"], "bonding": "shortest distance across 2.61 Å (Te–Ti, the film's atom first); contacts within 1.17 times their covalent radii and 0.7 Å of both atoms' shortest: Te–Ti 17.1 per nm² at 2.61–3.34 Å, Te–Si 0.7 per nm² at 2.74 Å", "structure": {"cell_A": [[10.207, 0.0, 0.0], [0.0, 14.88, 0.0], [0.0, 0.0, 43.2]], "symbols": "Ti Ti Si Si Ti Ti Ti Ti Si Si Si Si Ti Ti Ti Ti Ti Ti Si Si Ti Ti Ti Ti Si Si Si Si Ti Ti Ti Ti Ti Ti Si Si Ti Ti Ti Ti Si Si Si Si Ti Ti Ti Ti Ti Ti Si Si Ti Ti Ti Ti Si Si Si Si Ti Ti Ti Ti Ti Ti Si Si Ti Ti Ti Ti Si Si Si Si Ti Ti Ti Ti Ti Ti Si Si Ti Ti Ti Ti Si Si Si Si Ti Ti Ti Ti Ti Ti Si Si Ti Ti Ti Ti Si Si Si Si Ti Ti Ti Ti Ti Ti Si Si Ti Ti Ti Ti Si Si Si Si Ti Ti Ti Ti Te Pt Te Te Pt Pt Te Te Pt Te Te Pt Te Te Pt Pt Te Te Pt Te Te Pt Te Te Pt Pt Te Te Pt Te Te Pt Te Te Pt Pt Te Te Pt Te Te Pt Te Te Pt Pt Te Te Pt Te Te Pt Te Te Pt Pt Te Te Pt Te Te Pt Te Te Pt Pt Te Te Pt Te Te Pt Te Te Pt Pt Te Te Pt Te Te Pt Te Te Pt Pt Te Te Pt Te Te Pt Te Te Pt Pt Te Te Pt Te Te Pt Te Te Pt Pt Te Te Pt Te", "substrate_atoms": 128, "positions_from_the_learned_potential_A": [[3.82, 1.92, 7.62], [1.28, 5.53, 7.62], [3.84, 4.53, 7.52], [1.26, 2.92, 7.52], [3.83, 6.5, 9.1], [1.27, 0.94, 9.1], [10.21, 3.72, 9.67], [2.55, 3.72, 9.66], [1.28, 5.99, 10.05], [3.83, 1.45, 10.05], [3.83, 5.18, 11.43], [1.28, 2.25, 11.43], [10.21, 7.44, 11.82], [2.55, 7.44, 11.82], [1.28, 4.65, 12.34], [3.83, 2.79, 12.34], [3.82, 5.58, 13.94], [1.28, 1.85, 13.91], [3.84, 0.79, 13.94], [1.28, 6.65, 13.94], [3.85, 2.78, 15.53], [1.27, 4.66, 15.51], [10.19, 0.02, 16.06], [2.54, 14.85, 16.07], [1.3, 2.3, 16.36], [3.82, 5.15, 16.44], [3.8, 1.44, 17.86], [1.37, 5.97, 17.85], [0.01, 3.76, 18.07], [2.56, 3.7, 18.24], [1.25, 0.97, 18.47], [3.98, 6.42, 18.66], [3.82, 9.36, 7.62], [1.28, 12.97, 7.62], [3.84, 11.97, 7.52], [1.26, 10.36, 7.52], [3.83, 13.94, 9.1], [1.27, 8.38, 9.1], [10.21, 11.16, 9.67], [2.55, 11.16, 9.66], [1.28, 13.43, 10.05], [3.83, 8.89, 10.05], [3.83, 12.62, 11.43], [1.28, 9.69, 11.43], [10.21, 0.0, 11.82], [2.55, 0.0, 11.82], [1.28, 12.09, 12.34], [3.83, 10.23, 12.34], [3.83, 13.01, 13.93], [1.27, 9.31, 13.95], [3.83, 8.24, 13.94], [1.27, 14.07, 13.94], [3.82, 10.22, 15.53], [1.27, 12.07, 15.51], [0.01, 7.41, 16.11], [2.57, 7.46, 16.09], [1.2, 9.71, 16.46], [3.84, 12.59, 16.42], [3.87, 8.87, 17.88], [1.18, 13.39, 17.83], [10.2, 11.12, 18.47], [2.53, 11.13, 18.13], [1.31, 8.36, 18.67], [3.69, 13.89, 18.63], [8.92, 1.92, 7.62], [6.38, 5.53, 7.62], [8.94, 4.53, 7.52], [6.37, 2.92, 7.52], [8.93, 6.5, 9.1], [6.38, 0.94, 9.1], [5.1, 3.72, 9.67], [7.66, 3.72, 9.66], [6.38, 5.99, 10.05], [8.93, 1.45, 10.05], [8.93, 5.18, 11.43], [6.38, 2.25, 11.43], [5.1, 7.44, 11.82], [7.66, 7.44, 11.82], [6.38, 4.65, 12.34], [8.93, 2.79, 12.34], [8.93, 5.59, 13.94], [6.38, 1.86, 13.97], [8.92, 0.8, 13.94], [6.37, 6.64, 13.93], [8.94, 2.81, 15.48], [6.36, 4.57, 15.41], [5.1, 14.87, 16.11], [7.64, 14.87, 16.1], [6.43, 2.27, 16.51], [8.84, 5.16, 16.45], [8.9, 1.53, 17.8], [6.47, 5.89, 17.6], [5.11, 3.72, 18.27], [7.69, 3.73, 18.51], [6.27, 0.94, 18.72], [8.96, 6.47, 18.67], [8.92, 9.36, 7.62], [6.38, 12.97, 7.62], [8.94, 11.97, 7.52], [6.37, 10.36, 7.52], [8.93, 13.94, 9.1], [6.38, 8.38, 9.1], [5.1, 11.16, 9.67], [7.66, 11.16, 9.66], [6.38, 13.43, 10.05], [8.93, 8.89, 10.05], [8.93, 12.62, 11.43], [6.38, 9.69, 11.43], [5.1, 0.0, 11.82], [7.66, 0.0, 11.82], [6.38, 12.09, 12.34], [8.93, 10.23, 12.34], [8.93, 13.0, 13.97], [6.38, 9.31, 13.96], [8.95, 8.25, 13.94], [6.38, 14.07, 13.95], [8.91, 10.26, 15.51], [6.39, 12.08, 15.54], [5.11, 7.44, 16.07], [7.67, 7.46, 16.05], [6.38, 9.7, 16.48], [8.95, 12.6, 16.53], [8.9, 8.93, 17.78], [6.37, 13.41, 17.88], [5.08, 11.15, 18.22], [7.63, 11.16, 18.3], [6.43, 8.29, 18.7], [8.96, 14.06, 18.7], [1.45, 11.31, 35.68], [10.17, 13.12, 34.27], [9.62, 10.86, 32.88], [1.69, 11.32, 30.16], [0.22, 13.12, 28.95], [2.43, 13.57, 27.47], [1.88, 11.31, 26.26], [0.44, 13.09, 23.67], [10.12, 10.82, 22.26], [2.16, 11.31, 20.77], [4.23, 14.02, 35.68], [2.75, 0.94, 34.27], [2.2, 13.56, 32.88], [4.47, 14.02, 30.16], [3.0, 0.95, 28.95], [5.21, 1.39, 27.47], [4.66, 14.02, 26.26], [3.25, 0.93, 23.7], [2.7, 13.56, 22.28], [5.05, 14.03, 20.89], [7.94, 12.67, 35.68], [6.46, 14.47, 34.27], [5.91, 12.21, 32.88], [8.19, 12.67, 30.16], [6.71, 14.47, 28.95], [8.92, 0.04, 27.47], [8.38, 12.67, 26.26], [6.97, 14.47, 23.71], [6.44, 12.2, 22.31], [8.62, 12.37, 20.7], [3.3, 3.2, 35.68], [1.82, 5.0, 34.27], [1.27, 2.74, 32.88], [3.55, 3.2, 30.16], [2.07, 5.0, 28.95], [4.28, 5.45, 27.47], [3.74, 3.2, 26.26], [2.2, 4.99, 23.64], [1.71, 2.72, 22.29], [3.9, 3.32, 20.77], [7.01, 1.84, 35.68], [5.53, 3.65, 34.27], [4.98, 1.39, 32.88], [7.26, 1.85, 30.16], [5.78, 3.65, 28.95], [7.99, 4.1, 27.47], [7.45, 1.84, 26.26], [5.95, 3.71, 23.59], [5.41, 1.42, 22.28], [7.66, 1.77, 20.86], [0.52, 0.49, 35.68], [9.25, 2.29, 34.27], [8.69, 0.04, 32.88], [0.76, 0.5, 30.16], [9.5, 2.3, 28.95], [1.5, 2.75, 27.47], [0.95, 0.49, 26.26], [9.75, 2.31, 23.71], [9.16, 0.01, 22.31], [1.17, 0.41, 20.98], [2.38, 7.26, 35.68], [0.89, 9.06, 34.27], [0.34, 6.8, 32.88], [2.62, 7.26, 30.16], [1.15, 9.06, 28.95], [3.35, 9.51, 27.47], [2.81, 7.25, 26.26], [1.3, 9.03, 23.67], [0.72, 6.79, 22.21], [2.91, 7.43, 20.89], [6.09, 5.9, 35.68], [4.61, 7.7, 34.27], [4.05, 5.45, 32.88], [6.33, 5.91, 30.16], [4.86, 7.71, 28.95], [7.06, 8.16, 27.47], [6.52, 5.9, 26.26], [5.14, 7.73, 23.54], [4.45, 5.5, 22.23], [6.46, 5.85, 20.3], [9.8, 4.55, 35.68], [8.32, 6.35, 34.27], [7.76, 4.1, 32.88], [10.04, 4.55, 30.16], [8.57, 6.36, 28.95], [0.57, 6.81, 27.47], [0.02, 4.55, 26.26], [8.61, 6.37, 23.42], [8.17, 4.04, 22.23], [0.06, 4.51, 20.65], [5.16, 9.96, 35.68], [3.68, 11.76, 34.27], [3.12, 9.51, 32.88], [5.4, 9.97, 30.16], [3.93, 11.77, 28.95], [6.14, 12.22, 27.47], [5.59, 9.96, 26.26], [4.16, 11.77, 23.68], [3.58, 9.56, 22.31], [5.73, 10.11, 20.68], [8.87, 8.61, 35.68], [7.39, 10.41, 34.27], [6.84, 8.15, 32.88], [9.11, 8.61, 30.16], [7.64, 10.42, 28.95], [9.85, 10.86, 27.47], [9.3, 8.61, 26.26], [7.87, 10.39, 23.64], [7.24, 8.19, 21.96], [9.57, 8.55, 20.64]], "relaxed_positions_A": [[3.82, 1.92, 7.62], [1.28, 5.53, 7.62], [3.84, 4.53, 7.52], [1.26, 2.92, 7.52], [3.83, 6.5, 9.1], [1.27, 0.94, 9.1], [10.21, 3.72, 9.67], [2.55, 3.72, 9.66], [1.28, 5.99, 10.05], [3.83, 1.45, 10.05], [3.83, 5.18, 11.43], [1.28, 2.25, 11.43], [10.21, 7.44, 11.82], [2.55, 7.44, 11.82], [1.28, 4.65, 12.34], [3.83, 2.79, 12.34], [3.8, 5.57, 13.96], [1.28, 1.86, 13.93], [3.84, 0.8, 13.96], [1.26, 6.66, 13.96], [3.84, 2.77, 15.56], [1.24, 4.68, 15.53], [10.18, 0.03, 16.09], [2.52, 14.86, 16.1], [1.28, 2.32, 16.4], [3.77, 5.14, 16.47], [3.77, 1.45, 17.89], [1.37, 5.97, 17.88], [-0.03, 3.79, 18.14], [2.52, 3.69, 18.37], [1.21, 0.98, 18.52], [3.99, 6.44, 18.67], [3.82, 9.36, 7.62], [1.28, 12.97, 7.62], [3.84, 11.97, 7.52], [1.26, 10.36, 7.52], [3.83, 13.94, 9.1], [1.27, 8.38, 9.1], [10.21, 11.16, 9.67], [2.55, 11.16, 9.66], [1.28, 13.43, 10.05], [3.83, 8.89, 10.05], [3.83, 12.62, 11.43], [1.28, 9.69, 11.43], [10.21, 0.0, 11.82], [2.55, 0.0, 11.82], [1.28, 12.09, 12.34], [3.83, 10.23, 12.34], [3.82, 13.02, 13.95], [1.26, 9.32, 13.96], [3.82, 8.24, 13.96], [1.26, 14.08, 13.95], [3.79, 10.22, 15.55], [1.27, 12.08, 15.53], [-0.01, 7.41, 16.15], [2.55, 7.47, 16.12], [1.17, 9.72, 16.49], [3.84, 12.6, 16.45], [3.87, 8.89, 17.9], [1.14, 13.38, 17.84], [10.18, 11.15, 18.53], [2.52, 11.16, 18.14], [1.31, 8.37, 18.69], [3.64, 13.89, 18.68], [8.92, 1.92, 7.62], [6.38, 5.53, 7.62], [8.94, 4.53, 7.52], [6.37, 2.92, 7.52], [8.93, 6.5, 9.1], [6.38, 0.94, 9.1], [5.1, 3.72, 9.67], [7.66, 3.72, 9.66], [6.38, 5.99, 10.05], [8.93, 1.45, 10.05], [8.93, 5.18, 11.43], [6.38, 2.25, 11.43], [5.1, 7.44, 11.82], [7.66, 7.44, 11.82], [6.38, 4.65, 12.34], [8.93, 2.79, 12.34], [8.91, 5.58, 13.95], [6.38, 1.87, 13.98], [8.91, 0.79, 13.95], [6.36, 6.64, 13.94], [8.94, 2.82, 15.49], [6.32, 4.59, 15.44], [5.09, 14.88, 16.15], [7.63, 14.88, 16.13], [6.45, 2.29, 16.53], [8.79, 5.16, 16.47], [8.87, 1.56, 17.81], [6.49, 5.88, 17.64], [5.1, 3.72, 18.28], [7.67, 3.74, 18.6], [6.23, 0.93, 18.75], [8.93, 6.5, 18.68], [8.92, 9.36, 7.62], [6.38, 12.97, 7.62], [8.94, 11.97, 7.52], [6.37, 10.36, 7.52], [8.93, 13.94, 9.1], [6.38, 8.38, 9.1], [5.1, 11.16, 9.67], [7.66, 11.16, 9.66], [6.38, 13.43, 10.05], [8.93, 8.89, 10.05], [8.93, 12.62, 11.43], [6.38, 9.69, 11.43], [5.1, 0.0, 11.82], [7.66, 0.0, 11.82], [6.38, 12.09, 12.34], [8.93, 10.23, 12.34], [8.93, 13.0, 13.99], [6.38, 9.32, 13.97], [8.95, 8.25, 13.95], [6.37, 14.08, 13.97], [8.89, 10.27, 15.53], [6.38, 12.08, 15.55], [5.1, 7.42, 16.11], [7.66, 7.47, 16.07], [6.36, 9.71, 16.5], [8.95, 12.61, 16.56], [8.9, 8.96, 17.82], [6.36, 13.39, 17.89], [5.05, 11.15, 18.29], [7.6, 11.16, 18.33], [6.43, 8.29, 18.69], [8.94, 14.08, 18.75], [1.53, 11.26, 35.77], [10.25, 13.06, 34.36], [9.7, 10.81, 32.97], [1.77, 11.27, 30.25], [0.3, 13.07, 29.04], [2.51, 13.52, 27.56], [1.96, 11.26, 26.35], [0.52, 13.02, 23.74], [10.18, 10.77, 22.36], [2.22, 11.25, 20.81], [4.31, 13.97, 35.77], [2.83, 0.89, 34.36], [2.28, 13.51, 32.97], [4.56, 13.97, 30.25], [3.08, 0.89, 29.04], [5.29, 1.34, 27.56], [4.74, 13.97, 26.35], [3.35, 0.89, 23.8], [2.76, 13.51, 22.37], [5.08, 14.01, 20.96], [8.02, 12.61, 35.77], [6.54, 14.42, 34.36], [5.99, 12.16, 32.97], [8.27, 12.62, 30.25], [6.79, 14.42, 29.04], [9.0, -0.01, 27.56], [8.46, 12.61, 26.35], [7.06, 14.42, 23.8], [6.48, 12.17, 22.38], [8.67, 12.29, 20.73], [3.38, 3.14, 35.77], [1.9, 4.95, 34.36], [1.35, 2.69, 32.97], [3.63, 3.15, 30.25], [2.15, 4.95, 29.04], [4.36, 5.4, 27.56], [3.82, 3.14, 26.35], [2.3, 4.93, 23.73], [1.79, 2.68, 22.38], [4.02, 3.31, 20.84], [7.1, 1.79, 35.77], [5.61, 3.59, 34.36], [5.06, 1.34, 32.97], [7.34, 1.8, 30.25], [5.87, 3.6, 29.04], [8.07, 4.05, 27.56], [7.53, 1.79, 26.35], [6.07, 3.66, 23.68], [5.51, 1.37, 22.42], [7.69, 1.71, 20.91], [0.6, 0.44, 35.77], [9.33, 2.24, 34.36], [8.77, -0.02, 32.97], [0.84, 0.44, 30.25], [9.58, 2.25, 29.04], [1.58, 2.69, 27.56], [1.03, 0.44, 26.35], [9.85, 2.23, 23.83], [9.26, -0.03, 22.44], [1.24, 0.38, 21.06], [2.46, 7.2, 35.77], [0.97, 9.0, 34.36], [0.42, 6.75, 32.97], [2.7, 7.21, 30.25], [1.23, 9.01, 29.04], [3.43, 9.46, 27.56], [2.89, 7.2, 26.35], [1.37, 9.0, 23.76], [0.81, 6.73, 22.35], [2.98, 7.38, 20.97], [6.17, 5.85, 35.77], [4.69, 7.65, 34.36], [4.13, 5.4, 32.97], [6.41, 5.85, 30.25], [4.94, 7.66, 29.04], [7.15, 8.11, 27.56], [6.6, 5.85, 26.35], [5.19, 7.71, 23.65], [4.54, 5.47, 22.36], [6.45, 5.95, 20.37], [9.88, 4.5, 35.77], [8.4, 6.3, 34.36], [7.84, 4.04, 32.97], [10.12, 4.5, 30.25], [8.65, 6.3, 29.04], [0.65, 6.75, 27.56], [0.1, 4.5, 26.35], [8.7, 6.28, 23.52], [8.31, 3.95, 22.37], [0.18, 4.44, 20.76], [5.24, 9.91, 35.77], [3.76, 11.71, 34.36], [3.2, 9.45, 32.97], [5.48, 9.91, 30.25], [4.01, 11.71, 29.04], [6.22, 12.16, 27.56], [5.67, 9.91, 26.35], [4.23, 11.73, 23.74], [3.64, 9.51, 22.37], [5.84, 10.07, 20.72], [8.95, 8.56, 35.77], [7.47, 10.36, 34.36], [6.92, 8.1, 32.97], [9.19, 8.56, 30.25], [7.72, 10.36, 29.04], [9.93, 10.81, 27.56], [9.38, 8.55, 26.35], [7.92, 10.37, 23.74], [7.34, 8.2, 22.2], [9.67, 8.42, 20.77]], "largest_force_eV_per_A": 0.032}, "run_times": ["structure search with the learned potential PET-MAD and D3 (238 atoms): 585 s on 16 vCPUs (AMD EPYC).", "r²SCAN+rVV10 relaxation of a slab in our DFT code, 7 runs (110 to 238 atoms): 144 to 1,950 s each on 16 vCPUs (AMD EPYC, Intel Xeon).", "r²SCAN+rVV10 single point of a slab in our DFT code, 3 runs (238 atoms): 310 to 477 s each on 60 vCPUs (Intel Xeon).", "r²SCAN+rVV10 single point of a slab in our DFT code, 4 runs (110 to 128 atoms): 148 to 204 s each on 16 vCPUs (AMD EPYC)."]}